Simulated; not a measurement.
{"formula": "InAl3As4", "space_group": "P-43m", "property": "lattice thermal conductivity", "of": {"temperature_K": 600}, "method": {"name": "the phonons' Boltzmann equation with three-phonon, four-phonon and isotope scattering, and wave-like tunnelling between branches, on forces from r²SCAN", "program": "The DFT code, phono3py 4.13 and FourPhonon 1.3, with our own scripts for the force constants", "known_error": "In our test of r²SCAN near 300 K on 44 crystals that are bonded in three dimensions, it lay typically 13% above single crystals' measured values and 50% above polycrystals', and one in ten was off by a factor of 2."}, "notes": ["The conductivity is the ordered model's. Scattering by disorder is left out, so the disordered alloy's may be several times lower, above all where it mixes unlike masses.", "The conductivity is a mean over directions, for the perfect lattice as it is at 0 K, whether or not that survives to this temperature.", "The force constants were fitted to the forces in 78 randomly displaced supercells, with Born charges found by perturbation theory with r²SCAN.", "The strongest bonds set the cubic forces' share, which says little of a loosely held atom.", "The carriers' medians are weighted by the heat that each mode carries, and that of the free path needn't be the product of the other two. These medians follow whichever modes still carry the heat, so more scattering can raise them.", "Branches are counted from the lowest at each wavevector.", "The phonons' mesh has 1,331 wavevectors, and a listed mode's share of the heat is that of all its equivalent wavevectors together. The modes nearest Γ also stand for the longer waves that the mesh misses, so their shares, and those of the lowest frequencies, depend on the mesh. The four-phonon rates are sampled at random, so the lifetime and share of a mode that is scattered mostly that way can be far off.", "Tunnelling between branches is in the conductivity, and is left out of the shares of the heat and of the medians. Tunnelling isn't calculated again for any figure in grains, with one isotope or without four-phonon scattering.", "The grains' walls are taken to scatter every phonon.", "Wavevectors q are in the reciprocal axes of the conventional cell.", "The remaining notes are on the crystal's structure and ground state.", "The gap in r²SCAN is typically 20 to 30% too narrow, by our tests."], "structure": {"cell": {"a": 5.78}, "sites": [["In", "1a", 0, 0, 0], ["Al", "3c", 0, 0.5, 0.5], ["As", "4e", 0.2606, 0.2606, 0.2606]], "relaxed_in": "r²SCAN", "starting_structure": "an ordered model of a disordered alloy, made by putting other elements into a structure from the Materials Project or the Crystallography Open Database and relaxing it with the learned potential PET-OMat"}, "values": {"conductivity_W_per_m_K": 13, "isotopically_pure_conductivity_W_per_m_K": 13, "conductivity_in_100_nm_grains_W_per_m_K": 6.6, "lattice_thermal_diffusivity_mm2_per_s": 7.9, "isochoric_heat_capacity_MJ_per_m3_K": 1.67, "heat_carriers": {"median_free_path_nm": 120, "median_speed_km_per_s": 2.5, "median_lifetime_ps": 46, "percent_of_heat_capacity_that_carries_half_the_heat": 1.5}, "frequency_below_which_heat_is_carried_cm-1": {"50%": 55, "90%": 123}, "percent_of_heat_by_frequency_cm-1": {"0 to 20": 10, "20 to 40": 19, "40 to 60": 30, "60 to 80": 14, "80 to 100": 7, "100 to 120": 8, "120 to 140": 3, "140 to 160": 3, "160 to 180": 2, "over 180": 3}, "percent_of_heat_by_branch": {"1": 26, "2": 24, "3": 23, "4": 1, "5": 3, "6": 5, "7 to 24": 17}, "modes_that_carry_the_most_heat": [{"branch": 3, "at": "q = (1/11, 0, 0)", "equivalent_wavevectors": 6, "frequency_cm-1": 26, "speed_km_per_s": 4.9, "lifetime_ps": 160, "percent_of_heat": 5.3}, {"branch": 3, "at": "q = (1/11, 1/11, 0)", "equivalent_wavevectors": 12, "frequency_cm-1": 40, "speed_km_per_s": 5.1, "lifetime_ps": 87, "percent_of_heat": 5.2}, {"branch": 1, "at": "q = (1/11, 1/11, 0)", "equivalent_wavevectors": 12, "frequency_cm-1": 18, "speed_km_per_s": 2.4, "lifetime_ps": 250, "percent_of_heat": 3.5}, {"branch": 2, "at": "q = (1/11, 0, 0)", "equivalent_wavevectors": 6, "frequency_cm-1": 18, "speed_km_per_s": 3.3, "lifetime_ps": 220, "percent_of_heat": 3.3}, {"branch": 1, "at": "q = (1/11, 0, 0)", "equivalent_wavevectors": 6, "frequency_cm-1": 18, "speed_km_per_s": 3.3, "lifetime_ps": 220, "percent_of_heat": 3.3}, {"branch": 3, "at": "q = (2/11, 1/11, 0)", "equivalent_wavevectors": 24, "frequency_cm-1": 59, "speed_km_per_s": 4.2, "lifetime_ps": 46, "percent_of_heat": 3.0}, {"branch": 1, "at": "q = (2/11, 1/11, 0)", "equivalent_wavevectors": 24, "frequency_cm-1": 32, "speed_km_per_s": 3.0, "lifetime_ps": 83, "percent_of_heat": 2.8}, {"branch": 3, "at": "q = (1/11, 1/11, 1/11)", "equivalent_wavevectors": 8, "frequency_cm-1": 51, "speed_km_per_s": 5.1, "lifetime_ps": 58, "percent_of_heat": 2.1}], "heat_capacity_weighted_anharmonic_linewidth_percent_of_frequency": 0.95, "cubic_forces_at_classical_thermal_displacements_percent_of_harmonic": 23, "four_phonon_percent_of_heat_carrying_phonons_scattering": 22, "tunnelling_percent_of_conductivity": 1}, "ground_state": {"method": "r²SCAN", "program": "dft", "energy_above_hull_meV_per_atom": 11, "magnetic_order": "none"}, "notes_on_the_results": {"notes": ["The conductivity would be 32% higher without four-phonon scattering, and 1% lower in the relaxation-time approximation.", "Our own correction for the longest sound waves, which phono3py's mesh samples poorly, gives 10% of the conductivity.", "A separate calculation of its harmonic spectrum, by frozen waves, found no imaginary mode at its own wavevectors."]}, "run_times": {"this_property": ["Drawing of randomly displaced supercells: 1 s on 4 vCPUs (Intel Xeon).", "r²SCAN single point, 36 runs: from 8 s (40 atoms, 9 k-points) to 19 s (40 atoms, 16 k-points) on 16 vCPUs (AMD EPYC), summing to 6.8 min.", "r²SCAN single point, 46 runs: from 9 s (24 atoms, 2×2×2 k-mesh) to 40 s (24 atoms, 12 k-points) on 4 vCPUs, summing to 15 min.", "r²SCAN DFPT permittivity and Born charges with their ground state (8 atoms, 5×5×5 k-mesh, 5×5×5 k-mesh for the density and further k-points of its own for the field's response): 25 s on 4 vCPUs (AMD EPYC).", "phono3py and FourPhonon, phonon Boltzmann transport with three-phonon scattering and randomly sampled four-phonon processes, after a fit of force constants to given forces (8 atoms, 1,331 three-phonon q-points): 59 s on 16 vCPUs (Intel Xeon).", "Together these used 3.1 vCPU-hours."]}}